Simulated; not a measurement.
{"formula": "YTiCo", "space_group": "P4/nmm", "property": "Bader charges", "method": {"name": "r²SCAN, with Bader's analysis of the density", "program": "our DFT code", "known_error": "In our tests on over 100 crystals, our DFT code's and VASP's mean charges of an element differed by 0.01 e in the median, and by about 0.3 e at most, in perchlorates, where our DFT code's match a calculation with all the electrons."}, "notes": ["A Bader charge is not an oxidation state: in a salt it's usually smaller, and in an alloy it also counts how the atoms share the space.", "Our own script averages the atoms' charges, and gives any maximum of the density on a bond between two like atoms of a non-metal or metalloid to those atoms.", "Electrons between the atoms, as in an electride, count as an atom's unless the density has a maximum there.", "The remaining notes are on the crystal's structure and ground state.", "r²SCAN puts the magnetic metals Cr, Fe and Co too low in energy beside many of their compounds, so one that has been made can seem unstable, most of all where that element is among its competing phases."], "values": {"mean_charges_e": {"Y": 1.36, "Ti": 0.98, "Co": -2.33}, "mean_basin_volumes_Å3": {"Y": 18.0, "Ti": 12.1, "Co": 26.5}}, "structure": {"origin_choice": 2, "cell": {"a": 4.254, "c": 6.264}, "sites": [["Y", "2c", 0.25, 0.25, 0.3653], ["Ti", "2a", 0.75, 0.25, 0], ["Co", "2c", 0.25, 0.25, 0.8106]], "relaxed_in": "r²SCAN", "starting_structure": "a calculated one from the Alexandria database"}, "ground_state": {"method": "r²SCAN", "program": "our DFT code", "energy_above_hull_meV_per_atom": 150, "magnetic_order": "none"}, "run_times": {"this_property": ["Our DFT code, r²SCAN single point with Bader charges (6 atoms, 768 k-points): 21 s on 4 vCPUs (AMD EPYC)."]}}